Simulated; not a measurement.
{"formula": "Cs2KNiBr6", "space_group": "P-3m1", "property": "orbital make-up of the electronic states", "method": {"name": "r²SCAN+U+rVV10 (U = 2.4 eV on Ni), with Löwdin's projections of the states", "program": "our DFT code", "known_error": "In our tests on eleven compounds of Cr to Ni, VASP's U, which acts on other orbitals than our DFT code's, gave the d states 1 to 9 points more of the valence edge, in one made the lowest empty state another band's, and moved the d states' centre up by up to 0.4 eV and the anion's p down by up to 0.6 in the five where those were compared, while another choice of orbitals often changes a share by 10 to 60% of itself."}, "notes": ["Our DFT code projects the states on free atoms' orbitals, made orthogonal by Löwdin's method, and our own script averages over energy, so counts and shares are approximate.", "A shell's centre is the mean energy of the middle 80% of its filled states, over all its element's atoms, and its marks are the means around their 10% and 90% points. Its count includes its share of the bonds, so a formally empty shell has one too.", "Energies are from the Fermi level, and states are counted down to −12 eV, or −17 for Cs 5p, K 3p and Br 4p. A shell may have gaps between its marks, so its centre is a mean and needn't be a level. Weight in a distant band can pull a mark far out, and the centre too.", "The U lowers the filled states of the shell that it acts on and raises the empty ones, so these figures depend on its size.", "Densities of states are of both spins, and are converged to about 5%, except beside narrow peaks and in dips. Those at the Fermi level are averaged over about 0.1 eV, so beside a steep edge they take in its tail.", "The empty d shells of Cs and K aren't projected on, though those of Ca, Sr and Ba are. So the other atoms' figures take in part of that weight, and can read up to about a fifth higher than they would beside one of those three.", "The rest of the states lies in shells that aren't named, such as most elements' outer s, or in no orbital, as between the atoms. Most metals' empty p shells aren't projected on, so their neighbours' counts and shares take in part of that weight.", "These states are calculated without spin–orbit coupling, which would split Br 4p and Cs 5p.", "The remaining notes are on the crystal's structure and ground state.", "r²SCAN+U+rVV10 can choose the wrong magnetic order, or give one to a crystal that really has none."], "caution": "The crystal's structure or ground state is in some doubt; see the notes after the results.", "structure": {"cell": {"a": 7.401, "c": 7.704}, "sites": [["Cs", "2d", "1/3", "2/3", 0.3118], ["K", "1a", 0, 0, 0], ["Ni", "1b", 0, 0, 0.5], ["Br", "6i", 0.1622, 0.8378, 0.6896]], "relaxed_in": "r²SCAN+U+rVV10 (U = 2.4 eV on Ni)", "starting_structure": "a calculated one from the Alexandria database"}, "values": {"filled_shells": {"Cs 5p": {"electrons_per_atom": 6.0, "centre_eV": -6.81, "lower_mark_eV": -6.9, "upper_mark_eV": -6.7}, "K 3p": {"electrons_per_atom": 6.0, "centre_eV": -12.13, "lower_mark_eV": -12.3, "upper_mark_eV": -12.0}, "Ni 3d": {"electrons_per_atom": 8.3, "centre_eV": -3.47, "lower_mark_eV": -4.9, "upper_mark_eV": -1.5}, "Br 4p": {"electrons_per_atom": 5.6, "centre_eV": -1.39, "lower_mark_eV": -3.1, "upper_mark_eV": -0.4}}, "states_at_the_fermi_level_per_eV_per_atom": 0.22, "mean_states_per_eV_per_atom_in_ranges_from_the_fermi_level": {"−1.5 to 0 eV": 1.41, "−0.3 to 0 eV": 0.4, "0 to 0.3 eV": 0.33, "0 to 1.5 eV": 0.066}, "shares_at_the_fermi_level_percent": {"Br 4p": 90, "Ni 3d": 9, "the rest": 1}, "states_at_the_fermi_level_per_eV_per_atom_of_its_element": {"Ni 3d": 0.2, "Br 4p": 0.33}}, "ground_state": {"method": "r²SCAN+U+rVV10", "program": "our DFT code", "energy_above_hull_meV_per_atom": 107, "magnetic_order": "ferromagnetic", "kind_of_order_is_decided_in_this_method": false}, "notes_on_the_results": {"notes": ["Within 1.5 eV of the Fermi level the density of states, per eV and atom and averaged over about 0.1 eV, is highest (2.22) at −1.20 eV. It stays above half of that from −1.78 to −0.28 eV, which reaches beyond those 1.5 eV. Within 1.5 eV of the Fermi level it is lowest (0.000) at +1.20 eV.", "The remaining notes are on the crystal's structure and ground state.", "The magnetic order is undecided, since the lowest states are too close to rank with confidence.", "The electrons with a U may settle in several states, and this is the lowest that a search found in this cell.", "The crystal comes out as a metal with its U, which suits insulators: a U favours moments, and an order of charges or orbitals that would open a gap can be missed."]}, "run_times": {"this_property": ["Our DFT code, r²SCAN+U+rVV10 single point with density of states (10 atoms, 180 k-points, 900-point k-mesh for the density of states, spin-polarised): 23 s on 16 vCPUs (AMD EPYC)."]}}